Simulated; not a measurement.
{"formula": "Co2IrPt3", "space_group": "Cmmm", "property": "orbital make-up of the electronic states", "method": {"name": "r²SCAN, with Löwdin's projections of the states", "program": "our DFT code", "known_error": "In our tests on 61 crystals, our DFT code and VASP agreed within 0.05 eV on a centre and 1 point on a share nine times in ten, but another choice of orbitals often changes a share by 10 to 60% of itself, and typically moves a centre by 0.1 eV, or by 0.3 for an early metal's d and 0.7 for a metal's p."}, "notes": ["Our DFT code projects the states on free atoms' orbitals, made orthogonal by Löwdin's method, and our own script averages over energy, so counts and shares are approximate.", "A shell's centre is the mean energy of the middle 80% of its filled states, over all its element's atoms, and its marks are the means around their 10% and 90% points. Its count includes its share of the bonds, so a formally empty shell has one too.", "Energies are from the Fermi level, and states are counted down to −12 eV. A shell may have gaps between its marks, so its centre is a mean and needn't be a level. Weight in a distant band can pull a mark far out, and the centre too.", "Densities of states are of both spins, and are converged to about 5%, except beside narrow peaks and in dips. Those at the Fermi level are averaged over about 0.1 eV, so beside a steep edge they take in its tail.", "The rest of the states lies in shells that aren't named, such as most elements' outer s, or in no orbital, as between the atoms. Most metals' empty p shells aren't projected on, so their neighbours' counts and shares take in part of that weight.", "These states are calculated without spin–orbit coupling, which would split Ir 5d and Pt 5d.", "The remaining notes are on the crystal's structure and ground state.", "r²SCAN puts the magnetic metals Cr, Fe and Co too low in energy beside many of their compounds, so one that has been made can seem unstable, most of all where that element is among its competing phases.", "r²SCAN can give a metal moments that are too large, or that the real one lacks, and can choose the wrong order."], "values": {"filled_shells": {"Co 3d": {"electrons_per_atom": 7.6, "centre_eV": -2.83, "lower_mark_eV": -5.2, "upper_mark_eV": -0.7}, "Ir 5d": {"electrons_per_atom": 8.0, "centre_eV": -3.26, "lower_mark_eV": -6.4, "upper_mark_eV": -0.5}, "Pt 5d": {"electrons_per_atom": 8.9, "centre_eV": -3.9, "lower_mark_eV": -6.4, "upper_mark_eV": -1.2}}, "states_at_the_fermi_level_per_eV_per_atom": 0.79, "mean_states_per_eV_per_atom_in_ranges_from_the_fermi_level": {"−1.5 to 0 eV": 1.1, "−0.3 to 0 eV": 0.89, "0 to 0.3 eV": 0.79, "0 to 1.5 eV": 0.88}, "shares_at_the_fermi_level_percent": {"Pt 5d": 32, "Co 3d": 31, "Ir 5d": 29, "the rest": 8}, "states_at_the_fermi_level_per_eV_per_atom_of_its_element": {"Co 3d": 0.73, "Ir 5d": 1.39, "Pt 5d": 0.5}}, "structure": {"cell": {"a": 3.813, "b": 11.411, "c": 7.672}, "sites": [["Co", "2a", 0, 0, 0], ["Co", "2d", 0, 0, 0.5], ["Co", "4i", 0, 0.3333, 0], ["Ir", "4j", 0, 0.3329, 0.5], ["Pt", "4l", 0, 0.5, 0.2446], ["Pt", "8n", 0, 0.1654, 0.2409]], "relaxed_in": "r²SCAN", "starting_structure": "a calculated one from the Alexandria database"}, "ground_state": {"method": "r²SCAN", "program": "our DFT code", "energy_above_hull_meV_per_atom": 79, "magnetic_order": "ferromagnetic"}, "notes_on_the_results": {"notes": ["Within 1.5 eV of the Fermi level the density of states, per eV and atom and averaged over about 0.1 eV, is highest (1.34) at the lower end of that range. Within 1.5 eV of the Fermi level it is lowest (0.48) at the upper end of that range."]}, "run_times": {"this_property": ["Our DFT code, r²SCAN single point with density of states (12 atoms, 500 k-points, 2,916-point k-mesh for the density of states, spin-polarised): 2.8 min on 16 vCPUs (Intel Xeon)."]}}